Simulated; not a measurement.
{"step": "Rh(CH2CHCHCH2)(Cp)* + O* → Rh(CH2CHCCH2)(Cp)* + OH*", "abbreviations": {"Cp": "cyclopentadienyl, C5H5"}, "face": "Rh(211)", "about": "Part of a network of reactions for the thermal atomic layer deposition of Rh on itself. The slab was cut from the crystal at rev-vdW-DF2's lattice (a = 3.811 Å), and is 8.4 Å thick, with its lowest 50% of atoms held. It has (111) terraces three atoms wide, between (100) steps. In rev-vdW-DF2's tests of this slab with Cl, CO and an adatom, a finer k-mesh than the energies' moved an energy of adsorption by up to 0.02 eV (1.3%), a wider cell (where the site was the same) by 0.006 eV (0.4%), and more held layers by 0.03 eV (1.7%), where the percentages are of those energies' mean size. The clean slab has no moment in rev-vdW-DF2, but r²SCAN+rVV10 has a magnetic state that is 2 meV an atom lower, which isn't used.", "method": "Plane-wave PAW DFT in our DFT code. rev-vdW-DF2 made the structures and vibrations, from starts that learned potentials proposed, and r²SCAN+rVV10, optB88-vdW and RPBE are single points on those structures. optB88-vdW is close kin to rev-vdW-DF2, so their agreement shows little, and RPBE has no dispersion, so it binds large fragments too weakly. A star marks what is adsorbed. Each fragment is alone in its cell on a clean face, where a film that grows is crowded and rough. Energies are electronic, with no zero-point energy unless they say so. The slab is Rh120, with its lowest 60 atoms held, in a cell of 1.78 nm² by 25 Å, with a dipole correction. Its k-mesh is 2×2 shifted for structures and 2×2 shifted for energies, which are extrapolated from a Gaussian smearing of 0.2 eV. Each energy had a search for lower electronic states. rev-vdW-DF2's also tested for a magnet, and the other methods have spin only where it found one. Wavenumbers are with the slab held still, so by the reduced mass the stretch of a bond to one of its atoms is too low, by up to about half where that atom is much the lighter. Reactants and products are each at their lowest found, and apart, from runs that aren't among those timed here. For a metal complex that any cycle doses, a whole silane, H2, O2, O3 and N2O, that is only among the forms in which it lands from the gas. Atoms count as bonded within 1.22 times the sum of their covalent radii plus 0.1 Å, and hollows of different stacking aren't told apart.", "search": "The learned potential PET-MAD began 18 scans and 40 guesses with the bonds half made, and refined the lowest, which it also tried at 24 other places. Another learned potential climbed from 32 copies of the lowest tops. DFT tried 3 of the lowest paths, and a lower one may exist. Moves between sites and conformers are taken to be faster than the step. One calculator jumped between all these structures, which is the likely cause of any warning on its trajectory's energy.", "known_errors": ["Against 15 barriers of small molecules on Ru, Rh, Ir and NiAl, derived from measurements (three are those of functionals that match molecular beams, one of them RPBE), the mean absolute error was 0.41 eV (46% of the mean size) in rev-vdW-DF2, 0.50 (55%) in r²SCAN+rVV10, 0.35 (39%) in optB88-vdW and 0.16 (18%) in RPBE. On average rev-vdW-DF2 put the 7 from the gas 0.56 eV (77%) too low, the 5 splittings on the surface 0.29 eV (31%) too low and the 3 recombinations 0.28 eV (22%) too high. In rev-vdW-DF2, 29 differences between them of over 0.2 eV (0.87 on average) were 58% off, and 86% had the right sign. So rev-vdW-DF2 missed our pass mark (0.2 eV and 25%, with differences under 50% off and 85% right in sign). RPBE met it. Trends between faces are barely tested. No measured case had a halogen, a precursor or a large ligand, or was on Mo or a silicide.", "In all 26 whole reactions that were checked against tabulated enthalpies (of metal halides, carbonyls and RuO₄), all four methods put the way from the gaseous precursor to the film too far uphill, by a mean 1.6 to 1.9 eV a molecule (47% to 57% of the mean size). Their spread doesn't show this error, and how it's shared among the steps is unknown.", "A random 162 steps were searched again on PET-MAD alone, about three times as hard and from another seed. In rev-vdW-DF2 its top was over 0.1 eV lower (about 14% of a typical barrier) in 24, and that much higher in 11. Only 10 of the lower ones were converged saddles that lead to the products, and those were at most 0.5 eV lower.", "As a test of the program alone, VASP made r²SCAN+rVV10 single points on the same structures for 1099 steps of smaller fragments without spin. Its barriers differed from our DFT code's by a mean 0.004 eV (0.6% of their mean size), and by at most 0.03."], "outcome": "The top is a saddle that was converged on DFT's forces, with a negative curvature along its mode. DFT relaxations from its two sides gave the structures before and after it. Those could stop at 0.05 eV/Å, so either may be a shelf and no true minimum.", "top_above_the_reactants_eV": {"rev-vdW-DF2": 1.23, "r²SCAN+rVV10": 1.28, "optB88-vdW": 1.33, "RPBE": 1.44, "range": "0.21 eV, 16% of their mean size (0.10 eV without RPBE)"}, "reaction_energy_eV": {"rev-vdW-DF2": -0.88, "r²SCAN+rVV10": -0.97, "optB88-vdW": -0.76, "RPBE": -0.84, "range": "0.21 eV, 24% of their mean size (0.21 eV without RPBE)", "signs": "agree"}, "rates": {"about": "By transition-state theory, at kT/h over the highest in free energy of the top and the two sides, with no tunnelling, diffusion or count of equivalent paths. Where two fragments meet, a constant is per site, and is to be multiplied by both coverages. The adsorbate's atoms vibrate harmonically on a rigid slab, with imaginary modes and those under 50 cm⁻¹ raised to that, which understates the entropy of what is loosely bound.", "°C": [200, 300, 400], "forward": {"rev-vdW-DF2_zero_point_change_to_the_top_eV": -0.15, "rev-vdW-DF2_prefactor_over_the_top_at_300_°C_per_s": "2.0e+12", "log10_rate_constant_per_s": {"rev-vdW-DF2": [0.8, 2.8, 4.2], "r²SCAN+rVV10": [0.3, 2.4, 3.9], "optB88-vdW": [-0.2, 2.0, 3.5], "RPBE": [-1.4, 1.0, 2.7], "range": [2.2, 1.8, 1.5], "range_without_RPBE": [1.0, 0.8, 0.7]}}, "backward": {"rev-vdW-DF2_zero_point_change_to_the_top_eV": -0.17, "rev-vdW-DF2_prefactor_over_the_top_at_300_°C_per_s": "3.9e+12", "log10_rate_constant_per_s": {"rev-vdW-DF2": [-8.2, -4.5, -2.0], "r²SCAN+rVV10": [-9.7, -5.8, -3.0], "optB88-vdW": [-7.9, -4.3, -1.8], "RPBE": [-9.9, -5.9, -3.2], "range": [2.0, 1.6, 1.4], "range_without_RPBE": [1.8, 1.5, 1.2]}}}, "in_rev-vdW-DF2": {"apart": {"Rh(CH2CHCHCH2)(Cp)*": "Rh to 5 Rh; C to 2 Rh; C to 1 Rh (×4)", "O*": "O to 2 Rh", "Rh(CH2CHCCH2)(Cp)*": "Rh to 5 Rh; C to 1 Rh (×5); C to 2 Rh (×2); H to 1 Rh", "OH*": "O to 2 Rh"}, "along_the_path": {"before": {"eV_against_the_top_on_the_structures_mesh": -1.11, "parting_C7–H8_Å": 1.09, "forming_H8–O22_Å": 2.5, "bonded": "Rh to 5 Rh; C to 2 Rh (×2); C to 1 Rh (×3); H to 1 Rh; O to 2 Rh"}, "top": {"eV_against_the_top_on_the_structures_mesh": 0.0, "parting_C7–H8_Å": 1.51, "forming_H8–O22_Å": 1.13, "bonded": "Rh to 5 Rh; C to 1 Rh (×4); C to 2 Rh; O to 2 Rh"}, "after": {"eV_against_the_top_on_the_structures_mesh": -0.66, "parting_C7–H8_Å": 2.83, "forming_H8–O22_Å": 0.98, "bonded": "Rh to 5 Rh; C to 1 Rh (×3); C to 2 Rh (×2); O to 2 Rh"}}, "at_the_top": {"bonds_to_the_slab_Å": {"Rh1–Rh(s)": [2.63, 2.67, 2.68, 2.71, 2.79], "C2–Rh(s)": [2.12], "C5–Rh(s)": [2.27], "C7–Rh(s)": [2.04], "C12–Rh(s)": [2.14], "C14–Rh(s)": [2.19, 2.36], "O22–Rh(s)": [1.97, 2.04]}, "own_bonds_Å": {"C2–C5": 1.46, "C5–C7": 1.43, "Rh1–C9": 2.16, "C7–C9": 1.45, "C12–C14": 1.46, "Rh1–C16": 2.39, "C14–C16": 1.48, "Rh1–C18": 2.13, "C16–C18": 1.42, "Rh1–C20": 2.31, "C12–C20": 1.46, "C18–C20": 1.44}, "bader_charge_e": -0.74, "bader_charges_e": {"Rh1": 0.25, "C2": -0.12, "C5": -0.07, "C7": -0.24, "C9": -0.1, "C12": -0.08, "C14": -0.16, "C16": -0.06, "C18": -0.08, "C20": -0.08, "O22": -0.89}, "work_function_eV": {"clean": 5.14, "with_it": 4.54}, "d_band_centre_of_the_bonded_atoms_when_clean_eV": -1.72, "largest_move_of_a_slab_atom_Å": 0.16, "wavenumbers_cm-1": "1028i 79 89 116 117 123 156 161 173 196 219 247 278 294 335 343 386 404 438 492 522 551 577 591 634 729 740 759 767 798 819 860 863 870 881 905 916 970 977 983 1003 1033 1042 1051 1065 1112 1173 1200 1246 1251 1289 1322 1350 1357 1366 1392 2623 2805 2813 2933 2953 3032 3089 3099 3113 3125", "structure_Å": "Rh1 0.00 0.00 0.90; C2 2.49 4.56 1.96; H3 2.56 5.51 2.50; H4 3.04 3.74 2.45; C5 1.18 4.22 1.44; H6 0.47 5.08 1.34; C7 0.64 2.91 1.25; H8 -0.87 2.88 1.22; C9 0.89 1.66 1.95; H10 0.44 1.67 2.95; H11 1.95 1.35 1.99; C12 -2.00 -1.68 2.22; H13 -3.02 -1.90 2.56; C14 -1.05 -2.68 1.74; H15 -1.21 -3.78 1.98; C16 0.29 -2.11 1.98; H17 1.22 -2.64 1.79; C18 0.17 -0.95 2.80; H19 0.96 -0.50 3.40; C20 -1.22 -0.57 2.77; H21 -1.66 0.26 3.32; O22 -1.98 2.67 1.28; Rh(s) -0.33 1.45 -1.37; Rh(s) 0.23 -1.19 -1.44; Rh(s) 2.09 0.55 -0.68; Rh(s) -2.46 1.05 0.12; Rh(s) -1.99 -1.59 0.09; Rh(s) 3.39 4.97 0.08; Rh(s) 1.50 3.22 -0.57; Rh(s) -1.42 -4.28 0.03; Rh(s) -3.09 3.74 0.06"}}, "notes": ["Whatever has over nine atoms other than H is in a wider cell than the rest. Each energy is taken against its own cell's clean slab."], "run_times": ["a search for a fragment's poses with the learned potential PET-MAD (141 atoms): 1,648 s on 16 vCPUs (AMD EPYC).", "a search for a step's saddles with the learned potential PET-MAD (142 atoms): 2,228 s on 16 vCPUs (Intel Xeon).", "rev-vdW-DF2 search for a saddle and its ends in our DFT code, with the learned potential PET-MAD choosing the steps, 2 runs (142 atoms): 1,857 to 2,637 s each on 16 vCPUs (AMD EPYC).", "rev-vdW-DF2 relaxation of a slab in our DFT code (120 atoms): 124 s on 16 vCPUs (AMD EPYC).", "rev-vdW-DF2 single point on a slab in our DFT code, with a search for lower electronic states, 3 runs (120 to 142 atoms): 351 to 711 s each on 16 vCPUs (AMD EPYC, Intel Xeon).", "r²SCAN+rVV10 single point on a slab in our DFT code, with a search for lower electronic states, 2 runs (120 to 142 atoms): 295 to 896 s each on 16 vCPUs (AMD EPYC, Intel Xeon).", "optB88-vdW single point on a slab in our DFT code, with a search for lower electronic states, 2 runs (120 to 142 atoms): 85 to 108 s each on 16 vCPUs (AMD EPYC).", "RPBE single point on a slab in our DFT code, with a search for lower electronic states, 2 runs (120 to 142 atoms): 135 to 174 s each on 16 vCPUs (Intel Xeon).", "searches for saddles and their ends with a learned potential, and not DFT (142 atoms): 26 s on one shared H100.", "rev-vdW-DF2 force constants of an adsorbate by finite differences in our DFT code, 4 runs (142 atoms): 1,469 to 5,528 s each on 16 vCPUs (AMD EPYC, Intel Xeon)."]}